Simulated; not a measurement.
{"formula": "RbNaAt2", "space_group": "R-3m", "property": "spin–orbit splittings at the band edges", "method": {"name": "r²SCAN with spin–orbit coupling", "program": "dft", "known_error": "In our tests on 11 semiconductors with no atom heavier than tellurium, r²SCAN's split-off energies were typically 5% under the measured ones (in Carrier and Wei, arXiv:cond-mat/0403409), while its gaps are usually too narrow, and its spin splittings have had only one test against measurement (Sakano et al., arXiv:1205.3005)."}, "notes": ["The bands, and so the gap, were made self-consistent with spin–orbit coupling, with no atom moved.", "The crystal has an inversion, which with time reversal keeps every level twofold, so no band's spins are split.", "The remaining notes are on the crystal's structure and ground state.", "Nearly all the compounds of At from which the hull is built are copies of like elements' compounds, so a missing competing phase is likelier than usual.", "Spin–orbit coupling, left out unless a result names it, is strong in At. In our r²SCAN tests it raised four astatides' formation energies by 0.2 eV per At atom, lowered KAtF₄'s by as much, and narrowed the astatides' gaps by up to 0.9 eV.", "The gap in r²SCAN+rVV10 is typically 20 to 30% too narrow, by our tests.", "With spin–orbit coupling a gap in r²SCAN+rVV10 is usually too narrow, so it needn't be nearer the real one than the gap without."], "values": {"r²SCAN_gap_without_the_coupling_eV": 3.37, "r²SCAN_gap_with_the_coupling_eV": 2.5, "valence_top_at": "Γ", "conduction_bottom_at": "Γ", "valence_spin_splitting_meV": 0, "valence_spin_splitting_coefficient_α_eV_Å": 0, "conduction_spin_splitting_meV": 0, "conduction_spin_splitting_coefficient_α_eV_Å": 0}, "structure": {"cell": {"a": 4.915, "c": 24.844}, "sites": [["Rb", "3a", 0, 0, 0], ["Na", "3b", 0, 0, 0.5], ["At", "6c", 0, 0, 0.2384]], "relaxed_in": "r²SCAN+rVV10", "starting_structure": "a guess, made by putting other elements into another crystal's structure, with its cell estimated from like compounds, by learned potentials and a fit to DFT's volumes"}, "ground_state": {"method": "r²SCAN+rVV10", "program": "dft", "energy_above_hull_meV_per_atom": 15, "magnetic_order": "none"}, "notes_on_the_results": {"notes": ["Without the coupling, the valence edge at Γ has three levels within 9.1 meV. With it, the second pair of levels there lies 13 meV lower than the first, and the third 413 meV lower. The closest fit to one threefold level has a split-off energy of 406 meV. That doesn't count as a value, since without the coupling another level lies 345 meV lower, and the coupling here may be strong enough to mingle the two.", "Without the coupling, the conduction edge isn't a threefold level that lies clear of the other bands, so it gets no split-off energy."]}, "run_times": {"this_property": ["r²SCAN single point, 2 runs (4 atoms): 5 s (64 k-points) and 9 s (256 k-points) on 4 vCPUs (Intel Xeon).", "r²SCAN single point with band energies, 2 runs (4 atoms, 64 k-points): 7 s (bands at 3 k-points) and 12 s (bands at 56 k-points) on 4 vCPUs (Intel Xeon).", "r²SCAN+SOC single point with band energies (4 atoms, 64 k-points, with a search for the band edges over many further k-points): 12 s on 16 vCPUs (AMD EPYC).", "Together these used 5.4 vCPU-minutes."]}}